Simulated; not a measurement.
{"formula": "MgWNi14", "space_group": "P4/mmm", "property": "magnetic ground state among collinear orders", "method": {"name": "r²SCAN", "program": "dft", "known_error": "On metals of V to Ni other than oxides and halides in our tests, it told rightly whether a magnet has a net moment or is an antiferromagnet in 82 of 96, made strong magnets' net moments 14% too large on average, and gave moments to 13 of 22 that have no magnetic order. Its competing phases and elements may have used any of our builds. Put on one zero, their energies agreed within 0.13 meV per atom in nine of ten, but about one magnetic run in fifty ended in another state."}, "notes": ["The moments are spins alone, and a site's is that within a sphere whose radius is about 0.4 of its atom's shortest bond.", "A label such as Ni1 counts that element's sites, in the structure's order.", "The values with spin–orbit coupling rest on a further run, with no atom moved and the spins started along c. All the others leave it out.", "Moments that are too large can reverse the polarisation's sign, as they do in iron.", "In our tests r²SCAN made most magnetic metals' net moments too large, a few by over half. A weak moment can be several times too large, and even a large one may not be real."], "caution": "Some of these results are doubtful; see the notes after them.", "values": {"magnetic_order": "ferromagnetic", "kind_of_order_is_decided_in_this_method": true, "net_moment_μB_per_formula_unit": 6.65, "magnetisation_T": 0.44, "site_moments_μB": {"W": -0.08, "Ni1": 0.8, "Ni2": 1.02, "Ni3": 0.73, "Ni4": 0.16, "Ni5": 0.49}, "spin_polarisation_at_fermi_level_percent": -78, "with_spin_orbit": {"sizes_of_spin_moments_μB": {"Ni": {"from": 0.19, "to": 1.02}}, "net_spin_moment_μB_per_formula_unit": 6.74}, "without_it_on_the_same_k_points": {"sizes_of_spin_moments_μB": {"Ni": {"from": 0.19, "to": 1.02}}, "net_spin_moment_μB_per_formula_unit": 6.76}, "list_of_orders": [{"order": "parallel spins", "energy_meV_per_magnetic_atom": 0}, {"order": "spins opposed in all of the Ni5–Ni5 pairs at 3.65 Å", "energy_meV_per_magnetic_atom": 17.9}, {"order": "no moments", "energy_meV_per_magnetic_atom": 172}]}, "structure": {"cell": {"a": 5.005, "c": 7.065}, "sites": [["Mg", "1a", 0, 0, 0], ["W", "1c", 0.5, 0.5, 0], ["Ni", "1b", 0, 0, 0.5], ["Ni", "1d", 0.5, 0.5, 0.5], ["Ni", "2e", 0, 0.5, 0.5], ["Ni", "2f", 0, 0.5, 0], ["Ni", "8r", 0.2525, 0.2525, 0.2581]], "relaxed_in": "r²SCAN", "starting_structure": "a calculated one from the Alexandria database"}, "ground_state": {"method": "r²SCAN", "program": "dft", "energy_above_hull_meV_per_atom": 36}, "notes_on_the_results": {"notes": ["By their coarse meshes of k-points, the list's energies can be several meV off.", "The polarisation is averaged over about 0.1 eV, and is negative since it favours the minority spin.", "This is the lowest state found from 11 collinear starts. The list's distances and energies, per magnetic atom, are from rougher runs with fewer k-points, on the structure relaxed from parallel spins. With the two compared states relaxed and with the full k-points, the best other state lies 17.7 meV per magnetic atom higher. The atoms that count as magnetic here are 2/7 of the Ni."]}}